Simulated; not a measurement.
{"formula": "Y4SiTe2S", "space_group": "P2/m", "property": "orbital make-up of the electronic states", "method": {"name": "r²SCAN+rVV10, with Löwdin's projections of the states", "program": "our DFT code", "known_error": "In our tests on 61 crystals, our DFT code and VASP agreed within 0.05 eV on a centre and 1 point on a share nine times in ten, but another choice of orbitals often changes a share by 10 to 60% of itself, and typically moves a centre by 0.1 eV, or by 0.3 for an early metal's d and 0.7 for a metal's p."}, "notes": ["Our DFT code projects the states on free atoms' orbitals, made orthogonal by Löwdin's method, and our own script averages over energy, so counts and shares are approximate.", "A shell's centre is the mean energy of the middle 80% of its filled states, over all its element's atoms, and its marks are the means around their 10% and 90% points. Its count includes its share of the bonds, so a formally empty shell has one too.", "Energies are from the Fermi level, and states are counted down to −17 eV. A shell may have gaps between its marks, so its centre is a mean and needn't be a level. Weight in a distant band can pull a mark far out, and the centre too.", "Densities of states are of both spins, and are converged to about 5%, except beside narrow peaks and in dips. Those at the Fermi level are averaged over about 0.1 eV, so beside a steep edge they take in its tail.", "The rest of the states lies in shells that aren't named, such as most elements' outer s, or in no orbital, as between the atoms. Most metals' empty p shells aren't projected on, so their neighbours' counts and shares take in part of that weight.", "The d shell of Y is wide enough to take in part of the neighbours' states, so its weight in the filled states and at the Fermi level can be too high.", "These states are calculated without spin–orbit coupling, which would split Te 5p."], "values": {"filled_shells": {"Y 4d": {"electrons_per_atom": 2.1, "centre_eV": -3.2, "lower_mark_eV": null, "upper_mark_eV": -0.4}, "Si 3p": {"electrons_per_atom": 3.2, "centre_eV": -2.06, "lower_mark_eV": -3.4, "upper_mark_eV": -1.4}, "Te 5s": {"electrons_per_atom": 1.6, "centre_eV": -12.37, "lower_mark_eV": -12.7, "upper_mark_eV": -11.8}, "Te 5p": {"electrons_per_atom": 4.6, "centre_eV": -3.98, "lower_mark_eV": -5.3, "upper_mark_eV": -2.6}, "S 3p": {"electrons_per_atom": 4.7, "centre_eV": -5.23, "lower_mark_eV": -5.8, "upper_mark_eV": -4.1}}, "states_at_the_fermi_level_per_eV_per_atom": 0.36, "mean_states_per_eV_per_atom_in_ranges_from_the_fermi_level": {"−1.5 to 0 eV": 0.21, "−0.3 to 0 eV": 0.37, "0 to 0.3 eV": 0.33, "0 to 1.5 eV": 0.48}, "shares_at_the_fermi_level_percent": {"Y 4d": 82, "Te 5p": 6, "Si 3p": 4, "S 3p": 2, "the rest": 6}, "states_at_the_fermi_level_per_eV_per_atom_of_its_element": {"Y 4d": 0.6, "Si 3p": 0.1, "Te 5s": 0.004, "Te 5p": 0.085, "S 3p": 0.048}}, "structure": {"cell": {"a": 7.143, "b": 4.143, "c": 7.417, "beta": 108.88}, "sites": [["Y", "2m", 0.2598, 0, 0.7876], ["Y", "2n", 0.236, 0.5, 0.2159], ["Si", "1a", 0, 0, 0], ["Te", "1f", 0, 0.5, 0.5], ["Te", "1g", 0.5, 0, 0.5], ["S", "1e", 0.5, 0.5, 0]], "relaxed_in": "r²SCAN+rVV10", "starting_structure": "a calculated one from the Alexandria database"}, "ground_state": {"method": "r²SCAN+rVV10", "program": "our DFT code", "energy_above_hull_meV_per_atom": 13, "magnetic_order": "none"}, "notes_on_the_results": {"notes": ["Part of Y 4d lies far down, among the s bands, which pull its lower mark down to −8.6 eV, so that isn't given as a value.", "Within 1.5 eV of the Fermi level the density of states, per eV and atom and averaged over about 0.1 eV, is highest (0.71) at +1.40 eV. Within 1.5 eV of the Fermi level it is lowest (0.074) at −1.00 eV."]}, "run_times": {"this_property": ["Our DFT code, r²SCAN+rVV10 single point with density of states (8 atoms, 270 k-points, 1,600-point k-mesh for the density of states): 33 s on 16 vCPUs (AMD EPYC)."]}}